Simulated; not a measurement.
{"formula": "Ba2EuNbO6", "space_group": "C2/c", "property": "relaxed structure and formation energy", "method": {"name": "r²SCAN", "program": "dft", "known_error": "On oxides and halides in our tests, it missed measured formation enthalpies by 0.07 eV per atom and volumes by 1% on average. Its competing phases and elements may have used one too. Put on one zero, their energies agreed within 0.13 meV per atom in nine of ten, but about one magnetic run in fifty ended in another state."}, "notes": ["A learned potential took the relaxation's first steps, and DFT finished it. No distortion of lower symmetry was looked for, except any that an order of spins or orbitals brings, so the crystal may be unstable against one.", "The hull is built from a list of measured and predicted phases of these elements, in the same method. Most of those were relaxed by a learned potential and then loosely by DFT, which in a few left the potential's cell as it was.", "In our tests the cohesive energies of 22 transition metals missed by 0.4 eV per atom on average, and a compound carries its elements' errors in proportion.", "A label such as O1 counts that element's sites, in the structure's order.", "The crystal's structure is within 0.1 Å of space group C2/m.", "The formation energy is relative to bcc Ba, distorted bcc Eu (antiferromagnetic in r²SCAN), bcc Nb and O₂ molecules.", "r²SCAN puts Eu's filled 4f levels too high, which narrows the gap of a compound of divalent Eu or closes it, and its volume can be 5% too small. It also binds trivalent Eu too weakly, by about 0.6 eV for each Eu atom beyond its usual error, in our test against measurement.", "Beside the open 4f shell of trivalent Ce, Eu or Yb, the gap in r²SCAN usually opens at the 4f levels, and was 4 to 8 times too narrow in our tests on five oxides.", "r²SCAN can choose the wrong magnetic order, or give one to a crystal that really has none."], "caution": "Some of these results are doubtful; see the notes after them.", "structure": {"cell": {"a": 10.459, "b": 6, "c": 10.416, "beta": 108.93}, "sites": [["Ba", "8f", 0.1231, 0.2493, 0.6243], ["Eu", "4c", 0.25, 0.25, 0], ["Nb", "4e", 0, 0.249, 0.25], ["O", "8f", 0.1007, 0.0141, 0.3802], ["O", "8f", 0.1019, 0.484, 0.3788], ["O", "8f", 0.1428, 0.2468, 0.1606]], "relaxed_in": "r²SCAN", "before_relaxation": {"source": "a calculated one from the Materials Project", "space_group": "I4/m", "cell": {"a": 6.073, "c": 8.706}, "sites": [["Ba", "4d", 0, 0.5, 0.25], ["Eu", "2a", 0, 0, 0], ["Nb", "2b", 0, 0, 0.5], ["O", "4e", 0, 0, 0.2667], ["O", "8h", 0.2257, 0.309, 0]]}}, "values": {"formation_energy_eV_per_atom": -3.187, "energy_above_hull_meV_per_atom": 0, "cohesive_energy_eV_per_atom": 6.16, "band_gap_eV": 0.61, "density_g_per_cm3": 6.61, "volume_Å3_per_atom": 15.46, "magnetic_order": "ferromagnetic", "kind_of_order_is_decided_in_this_method": false, "net_moment_μB_per_formula_unit": 6.0, "dimensions_of_bonding": 3, "is_polar": false, "nearest_neighbours_Å": {"Nb–O": 2.0, "Eu–O": 2.29, "Ba–O": 2.73}, "neighbours": {"Ba": "12 O at 2.73 to 3.34 Å [distorted BaO₁₂ cuboctahedron]", "Eu": "6 O (2 at 2.29 and 4 at 2.30 Å) [EuO₆ octahedron]", "Nb": "6 O at 2.00 Å [NbO₆ octahedron]", "O1": "1 Nb at 2.00 Å, 1 Eu at 2.29 Å and 4 Ba at 2.81 to 3.23 Å", "O2": "1 Nb at 2.00 Å, 1 Eu at 2.30 Å and 4 Ba at 2.84 to 3.21 Å", "O3": "1 Nb at 2.00 Å, 1 Eu at 2.30 Å and 4 Ba at 2.73 to 3.34 Å"}, "shortest_distances_of_other_pairs_Å": {"Ba–Nb": 3.66, "Ba–Eu": 3.68}, "lowest_mixture_of_other_formulas": [{"formula": "Ba4Nb2O9", "space_group": "P6_3/m", "share_of_atoms": 0.75, "formation_energy_eV_per_atom": -3.145, "structure_is_from": "the Materials Project"}, {"formula": "Eu2O3", "space_group": "Ia-3", "share_of_atoms": 0.25, "formation_energy_eV_per_atom": -3.137}], "energy_above_that_mixture_meV_per_atom": -44}, "measured": ["The measured static permittivity is 40, by microwave dielectric resonance, on a ceramic of 98% density, for the crystal whose published structure has space group I4/m (Abdul Khalam et al., Materials Science and Engineering B, 2004).", "Measured on EuBa2NbO6 (Fm-3m): density 6.75 g/cm³."], "notes_on_the_results": {"notes": ["Opposed spins lay about as low or lower in the rougher runs, and that order may not have been relaxed in the structure by which parallel spins then gained, so the kind of order isn't decided.", "The crystal's relaxation began in space group I4/m with 10 atoms in the primitive cell, and didn't keep that symmetry.", "Through its 12 O, Ba shares faces with 6 Ba, 4 Eu and 4 Nb, and corners with 12 Ba. Through its 6 O, Eu shares faces with 8 Ba, and corners with 6 Nb. Through its 6 O, Nb shares faces with 8 Ba, and corners with 6 Eu.", "Another structure of this formula, one from the Materials Project in space group I4/m, lies 1 meV per atom above the crystal, which counts as a tie, and has nearly the same volume.", "The relaxed crystal is itself among the listed phases, one built by analogy with a form of Ba₂NdNbO₆.", "Its Eu has a moment of about 6 μB, which marks it as trivalent, or nearly so. The real trivalent ion has no moment in its ground state, since its orbital moment, which is left out here, cancels its spin. r²SCAN also puts its one empty majority-spin 4f level at or just above the Fermi level, which closes any real gap or makes it far too narrow.", "Whether the band gap is direct is left open, since the calculated cell is nearly 2 copies of a smaller one, whose bands it folds together."]}, "run_times": {"relaxation_and_ground_state": ["r²SCAN single point, 4 runs (10 atoms, spin-polarised): from 15 s (4×4×4 k-mesh) to 23 s (200 k-points, light settings) on 4 vCPUs (AMD EPYC), summing to 76 s.", "r²SCAN single point, 2 runs (spin-polarised): 27 s (20 atoms, 100 k-points, light settings) and 27 s (10 atoms, 576 k-points) on 16 vCPUs (AMD EPYC).", "r²SCAN relaxation (10 atoms, 6×6×6 k-mesh, spin-polarised, 6 steps): 42 s on 16 vCPUs (AMD EPYC).", "r²SCAN single point, 4 runs (spin-polarised): from 10 s (10 atoms, 252 k-points) to 27 s (20 atoms, 108 k-points, light settings) on 16 vCPUs (AMD EPYC), summing to 77 s.", "r²SCAN single point, 2 runs (10 atoms, 5×5×5 k-mesh, spin-polarised, light settings): 15 s each on 4 vCPUs (AMD EPYC).", "r²SCAN relaxation, 5 runs (spin-polarised): from 16 s (10 atoms, 5×5×5 k-mesh, 6 steps) to 64 s (20 atoms, 75 k-points, 7 steps) on 16 vCPUs (AMD EPYC), summing to 3.1 min.", "r²SCAN single point with band energies, 3 runs (20 atoms, 108 k-points, spin-polarised): from 35 s (bands at 15 k-points) to 80 s (bands at 260 k-points) on 16 vCPUs (AMD EPYC), summing to 2.6 min.", "Together these used 2.4 vCPU-hours."]}}